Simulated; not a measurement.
{"step": "CH2N(CH2)CHC(CH2)O* → CH2NCHC(CH2)O* + CH2*", "face": "Cu(111)", "about": "Part of a network of reactions for the thermal atomic layer deposition of Cu on itself. The slab was cut from the crystal at rev-vdW-DF2's lattice (a = 3.608 Å), and is 6.2 Å thick, with its lowest 50% of atoms held. In rev-vdW-DF2's tests of this slab with Cl, CO and an adatom, a finer k-mesh than the energies' moved an energy of adsorption by up to 0.02 eV (1.4%), a wider cell (where the site was the same) by 0.03 eV (2.2%), and more held layers by 0.04 eV (3.0%), where the percentages are of those energies' mean size.", "method": "Plane-wave PAW DFT in our DFT code. rev-vdW-DF2 made the structures and vibrations, from starts that learned potentials proposed, and r²SCAN+rVV10, optB88-vdW and RPBE are single points on those structures. optB88-vdW is close kin to rev-vdW-DF2, so their agreement shows little, and RPBE has no dispersion, so it binds large fragments too weakly. A star marks what is adsorbed. Each fragment is alone in its cell on a clean face, where a film that grows is crowded and rough. Energies are electronic, with no zero-point energy unless they say so. The slab is Cu64, with its lowest 32 atoms held, in a cell of 0.90 nm² by 22.5 Å, with a dipole correction. Its k-mesh is 2×2 shifted for structures and 4×4 shifted for energies, which are extrapolated from a Gaussian smearing of 0.2 eV. Each energy had a search for lower electronic states. rev-vdW-DF2's also tested for a magnet, and the other methods have spin only where it found one. Wavenumbers are with the slab held still, so by the reduced mass the stretch of a bond to one of its atoms is too low, by up to about half where that atom is much the lighter. Reactants and products are each at their lowest found, and apart, from runs that aren't among those timed here. Atoms count as bonded within 1.22 times the sum of their covalent radii plus 0.1 Å, and hollows of different stacking aren't told apart.", "search": "The learned potential PET-MAD began 18 scans and 40 guesses with the bonds half made, and refined the lowest, which it also tried at 24 other places. Another learned potential climbed from 32 copies of the lowest tops. DFT tried 4 of the lowest paths, and a lower one may exist. Moves between sites and conformers are taken to be faster than the step. One calculator jumped between all these structures, which is the likely cause of any warning on its trajectory's energy.", "known_errors": ["Against 15 barriers of small molecules on Ru, Rh, Ir and NiAl, derived from measurements (three are those of functionals that match molecular beams, one of them RPBE), the mean absolute error was 0.41 eV (46% of the mean size) in rev-vdW-DF2, 0.50 (55%) in r²SCAN+rVV10, 0.35 (39%) in optB88-vdW and 0.16 (18%) in RPBE. On average rev-vdW-DF2 put the 7 from the gas 0.56 eV (77%) too low, the 5 splittings on the surface 0.29 eV (31%) too low and the 3 recombinations 0.28 eV (22%) too high. In rev-vdW-DF2, 29 differences between them of over 0.2 eV (0.87 on average) were 58% off, and 86% had the right sign. So rev-vdW-DF2 missed our pass mark (0.2 eV and 25%, with differences under 50% off and 85% right in sign). RPBE met it. Trends between faces are barely tested. No measured case had a halogen, a precursor or a large ligand, or was on Mo or a silicide.", "A random 162 steps were searched again on PET-MAD alone, about three times as hard and from another seed. In rev-vdW-DF2 its top was over 0.1 eV lower (about 14% of a typical barrier) in 24, and that much higher in 11. Only 10 of the lower ones were converged saddles that lead to the products, and those were at most 0.5 eV lower.", "As a test of the program alone, VASP made r²SCAN+rVV10 single points on the same structures for 1099 steps of smaller fragments without spin. Its barriers differed from our DFT code's by a mean 0.004 eV (0.6% of their mean size), and by at most 0.03."], "outcome": "The top is a saddle that was converged on DFT's forces, with a negative curvature along its mode. DFT relaxations from its two sides gave the structures before and after it. Those could stop at 0.05 eV/Å, so either may be a shelf and no true minimum.", "top_above_the_reactants_eV": {"rev-vdW-DF2": 1.49, "r²SCAN+rVV10": 1.33, "optB88-vdW": 1.56, "RPBE": 1.6, "range": "0.27 eV, 18% of their mean size (0.23 eV without RPBE)"}, "reaction_energy_eV": {"rev-vdW-DF2": 0.67, "r²SCAN+rVV10": 0.45, "optB88-vdW": 0.71, "RPBE": 0.63, "range": "0.26 eV, 42% of their mean size (0.26 eV without RPBE)", "signs": "agree"}, "rates": {"about": "By transition-state theory, at kT/h over the highest in free energy of the top and the two sides, with no tunnelling, diffusion or count of equivalent paths. Where two fragments meet, a constant is per site, and is to be multiplied by both coverages. The adsorbate's atoms vibrate harmonically on a rigid slab, with imaginary modes and those under 50 cm⁻¹ raised to that, which understates the entropy of what is loosely bound.", "°C": [200, 300, 400], "forward": {"rev-vdW-DF2_zero_point_change_to_the_top_eV": -0.19, "rev-vdW-DF2_prefactor_over_the_top_at_300_°C_per_s": "3.2e+13", "log10_rate_constant_per_s": {"rev-vdW-DF2": [-0.5, 2.1, 3.9], "r²SCAN+rVV10": [1.3, 3.5, 5.1], "optB88-vdW": [-1.3, 1.4, 3.3], "RPBE": [-1.7, 1.1, 3.0], "range": [3.0, 2.4, 2.1], "range_without_RPBE": [2.6, 2.1, 1.8]}}, "backward": {"rev-vdW-DF2_zero_point_change_to_the_top_eV": 0.0, "rev-vdW-DF2_prefactor_over_the_top_at_300_°C_per_s": "4.4e+12", "log10_rate_constant_per_s": {"rev-vdW-DF2": [3.9, 5.4, 6.5], "r²SCAN+rVV10": [3.4, 5.0, 6.1], "optB88-vdW": [3.5, 5.1, 6.3], "RPBE": [2.3, 4.1, 5.4], "range": [1.6, 1.3, 1.1], "range_without_RPBE": [0.5, 0.4, 0.4]}}}, "in_rev-vdW-DF2": {"apart": {"CH2N(CH2)CHC(CH2)O*": "C to 1 Cu (×4); O to 1 Cu", "CH2*": "C to 3 Cu", "CH2NCHC(CH2)O*": "C to 1 Cu (×3); N to 1 Cu; O to 1 Cu"}, "along_the_path": {"before": {"eV_against_the_top_on_the_structures_mesh": -1.51, "parting_N8–C12_Å": 1.44, "bonded": "C to 1 Cu (×4); O to 1 Cu"}, "top": {"eV_against_the_top_on_the_structures_mesh": 0.0, "parting_N8–C12_Å": 2.21, "bonded": "C to 2 Cu; C to 1 Cu (×2); O to 2 Cu; N to 1 Cu; C to 3 Cu"}, "after": {"eV_against_the_top_on_the_structures_mesh": -0.54, "parting_N8–C12_Å": 3.46, "bonded": "C to 1 Cu (×3); O to 1 Cu; C to 3 Cu"}}, "at_the_top": {"bonds_to_the_slab_Å": {"C1–Cu(s)": [2.27, 2.35], "C4–Cu(s)": [2.22], "O5–Cu(s)": [2.11, 2.19], "N8–Cu(s)": [2.3], "C9–Cu(s)": [2.3], "C12–Cu(s)": [2.05, 2.09, 2.11]}, "own_bonds_Å": {"C1–C4": 1.44, "C4–O5": 1.32, "C4–C6": 1.44, "C6–N8": 1.34, "N8–C9": 1.37}, "bader_charge_e": -1.18, "bader_charges_e": {"C1": -0.21, "C4": 0.6, "O5": -1.11, "C6": 0.45, "N8": -1.1, "C9": 0.26, "C12": -0.4}, "work_function_eV": {"clean": 5.02, "with_it": 4.21}, "d_band_centre_of_the_bonded_atoms_when_clean_eV": -2.44, "largest_move_of_a_slab_atom_Å": 0.12, "wavenumbers_cm-1": "211i 76 111 126 146 208 225 226 254 293 349 378 384 427 462 576 599 648 676 711 777 803 847 855 908 979 1051 1125 1214 1300 1301 1365 1390 1403 1415 2875 2894 2952 2958 3037 3047 3067", "structure_Å": "C1 0.00 0.00 1.99; H2 -0.95 0.50 2.24; H3 0.88 0.47 2.44; C4 -0.06 -1.44 2.06; O5 -1.17 -2.07 1.72; C6 1.13 -2.18 2.39; H7 2.01 -1.61 2.68; N8 1.29 -3.51 2.31; C9 0.34 -4.45 2.05; H10 0.70 -5.48 2.21; H11 -0.67 -4.27 2.44; C12 3.25 -4.17 1.54; H13 3.75 -3.51 2.26; H14 3.07 -5.12 2.09; Cu(s) 0.68 -1.07 0.00; Cu(s) -0.64 1.02 0.07; Cu(s) -2.05 -1.17 0.02; Cu(s) -0.75 -3.42 0.05; Cu(s) 1.93 -3.37 0.10; Cu(s) 0.55 -5.55 0.04; Cu(s) 4.43 -3.38 0.06; Cu(s) 3.19 -5.60 0.02"}}, "run_times": ["a search for a fragment's poses with the learned potential PET-MAD (78 atoms): 688 s on 16 vCPUs (AMD EPYC).", "a search for a step's saddles with the learned potential PET-MAD (78 atoms): 965 s on 16 vCPUs (Intel Xeon).", "rev-vdW-DF2 search for a saddle and its ends in our DFT code, with the learned potential PET-MAD choosing the steps, 2 runs (78 atoms): 1,192 to 1,629 s each on 16 vCPUs (Intel Xeon).", "rev-vdW-DF2 relaxation of a slab in our DFT code (64 atoms): 33 s on 16 vCPUs (AMD EPYC).", "rev-vdW-DF2 single point on a slab in our DFT code, with a search for lower electronic states, 3 runs (64 to 78 atoms): 61 to 343 s each on 16 vCPUs (AMD EPYC, Intel Xeon).", "r²SCAN+rVV10 single point on a slab in our DFT code, with a search for lower electronic states, 2 runs (64 to 78 atoms): 156 to 191 s each on 16 vCPUs (AMD EPYC).", "optB88-vdW single point on a slab in our DFT code, with a search for lower electronic states, 2 runs (64 to 78 atoms): 51 to 80 s each on 16 vCPUs (AMD EPYC, Intel Xeon).", "RPBE single point on a slab in our DFT code, with a search for lower electronic states, 2 runs (64 to 78 atoms): 42 to 57 s each on 16 vCPUs (AMD EPYC).", "searches for saddles and their ends with a learned potential, and not DFT (78 atoms): 19 s on one shared H100.", "rev-vdW-DF2 force constants of an adsorbate by finite differences in our DFT code, 3 runs (78 atoms): 439 to 827 s each on 16 vCPUs (AMD EPYC, Intel Xeon)."]}